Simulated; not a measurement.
{"formula": "Li2Ba2SbAs", "space_group": "P-6m2", "property": "point defect", "of": {"defect": "Sb vacancy"}, "method": {"name": "r²SCAN+rVV10 supercell at one k-point, searched from several starting structures in PBEsol, corrected for its size, and set against HSE06's band edges", "program": "VASP 6.6.1, with our DFT code for the band edges and the permittivity, and pydefect 0.10.1 for the correction", "known_error": "Seven anion vacancies' levels were 0.6 eV from measured ones on average; formation energies were 0.5 eV off for Schottky and Frenkel pairs, nearly all in halides, and a like calculation of neutral oxygen vacancies was 0.8 eV off."}, "notes": ["Charges from +3 to +1 were calculated, in a supercell of 48 atoms whose images lie 9.5 Å apart. There, at one mean-value k-point, away from Γ, VASP relaxed seven defect structures with PBEsol, and then, with r²SCAN+rVV10, the best at each charge that the defect held. A relaxation stops, often at its first step in the second functional, once it is predicted to gain under 4 meV more in the first or 8 meV in the second, and that gain is counted. One that runs out of steps may have up to 50 meV left. The size correction (after Kumagai and Oba) uses a static permittivity of 17 to 29 by axis.", "The remaining notes are on the crystal's structure and ground state.", "Without spin–orbit coupling, a narrow gap in r²SCAN+rVV10 of a compound of Sb, Te, Hg or Tl can be too wide as well as too narrow.", "With spin–orbit coupling a gap in r²SCAN+rVV10 is usually too narrow, so it needn't be nearer the real one than the gap without."], "caution": "Some of these results are doubtful; see the notes after them.", "values": {"host_band_gap_eV": 1.34, "stable_charges": [2, 1, 0], "further_charges_may_be_stable": true, "transition_levels": [{"charges": "+2/+1", "above_valence_band_eV": 0.38, "below_conduction_band_eV": 0.96}, {"charges": "+1/0", "above_valence_band_eV": 1.33, "below_conduction_band_eV": 0.01, "kind": "shallow donor"}], "formation_energy_with_fermi_level_at_valence_band_top_eV": {"+3": -0.55, "+2": -1.01, "+1": -0.64, "0": 0.69}, "formation_energy_with_fermi_level_in_mid_gap_eV": 0.04, "growth_for_these_energies": {"favours_the_defect": "most", "chemical_potentials_from_elements_at_0_K_eV": {"Sb": -3.44}, "in_equilibrium_with": ["the phases into which the crystal would decompose, in its place", "elemental Ba", "elemental Li", "solid LiBaSb from the Materials Project"]}, "opposite_growth": {"chemical_potentials_from_elements_at_0_K_eV": {"Sb": -0.62}, "in_equilibrium_with": ["the phases into which the crystal would decompose, in its place", "solid LiBaAs (structure by analogy)", "solid LiBaSb from the Materials Project", "solid Ba₅As₄ (structure by analogy)", "solid Li₄Ba₃As₄ from the Materials Project"], "adds_to_formation_energy_eV": 2.83}, "unpaired_electrons": {"+2": 1, "+1": 0}, "capture_of_a_carrier": {"charge_before": 2, "captures": "electron", "zero_phonon_line_eV": 0.96, "relaxation_energy_eV": 0.32, "mean_phonon_energy_meV": 24, "huang_rhys_factor": 13.3, "classical_barrier_to_nonradiative_capture_eV": 0.32, "emission_peak_if_radiative_eV": 0.64, "emission_width_at_300_K_eV": 0.31}}, "structure": {"cell": {"a": 4.76, "c": 8.955}, "sites": [["Li", "1a", 0, 0, 0], ["Li", "1d", "1/3", "2/3", 0.5], ["Ba", "2i", "2/3", "1/3", 0.2402], ["Sb", "1b", 0, 0, 0.5], ["As", "1c", "1/3", "2/3", 0]], "relaxed_in": "r²SCAN+rVV10", "starting_structure": "a calculated one from the Open Quantum Materials Database"}, "ground_state": {"method": "r²SCAN+rVV10", "program": "our DFT code", "energy_above_hull_meV_per_atom": 14, "magnetic_order": "none"}, "notes_on_the_results": {"notes": ["Aligned by the mean electrostatic potential, HSE06's valence-band top lies 0.20 eV below r²SCAN+rVV10's, and its conduction-band bottom 0.12 eV above r²SCAN+rVV10's, whose gap is 1.03 eV with the supercell's settings. These values leave out spin–orbit coupling, which narrows the ground state's gap by 0.16 eV. Unless it is said below, a deep level stays put while those edges move, so its depth changes by that edge's shift.", "The level (+1/0) is shallow: no supercell had that charge, and a hydrogen-like model with a calculated band mass of 0.39 free-electron masses binds it by roughly 0.013 eV.", "At a charge of +2, with one unpaired electron, its 3 nearest Li (at first 2.75 Å away) move about 0.15 Å outwards. At a charge of +1, its 3 nearest Li (at first 2.75 Å away) move by under 0.05 Å on average.", "These energies put the crystal 14 meV per atom above its competing phases of other formulas, which is within the functional's error, so it is taken as level with them, which narrows the chemical potentials' range or fixes them.", "At a charge of +2 the defect can capture an electron from the conduction-band bottom, which frees 0.96 eV. The atoms then move, by 2.4 amu^½ Å in mass-weighted distance, and give 0.32 eV to phonons, so the emission peaks at 0.64 eV. Of that relaxation, 0.14 eV is the correction for the cell's size, mostly for the ions' polarisation beyond it. The motion and its forces are only those within the cell. By the forces that set off that motion, the phonons' mean energy is 24 meV, and so the Huang–Rhys factor is 13. That makes the band 0.21 eV wide at half its height in the cold, and 0.31 eV at 300 K. The two states' parabolas cross 0.32 eV up, which is the classical barrier to capture without light. Any error in HSE06's gap passes into these energies. Stiff modes rule the phonons' mean energy, so the Huang–Rhys factor is a lower bound. In our tests in GaN, this method's emission peaks were 0.15 to 0.9 eV too low.", "No run was made at a charge of 0, so a deeper state there isn't ruled out. No run was made at a negative charge, since the search stops where PBEsol shows no level of the defect's own for more electrons, so such a state isn't ruled out.", "With the Fermi level less than 0.64 eV above the valence-band top its energy is below zero, so it would form until it had pushed the Fermi level back."]}, "run_times": {"this_property": ["Our DFT code, r²SCAN single point, 2 runs (6 atoms): 8 s (75 k-points) and 16 s (320 k-points) on 4 vCPUs (Intel Xeon).", "Our DFT code, r²SCAN single point with band energies, 3 runs (6 atoms): from 9 s (75 k-points, bands at 18 k-points) to 17 s (75 k-points, bands at 56 k-points) on 4 vCPUs (Intel Xeon), summing to 39 s.", "Our DFT code, HSE06 single point with band energies (6 atoms, 108 k-points, bands at 1 k-point): 53 s on 16 vCPUs (Intel Xeon).", "Our DFT code, r²SCAN DFPT Γ-point phonons, permittivity and Born charges with their ground state (6 atoms, 196 k-points, further k-points of its own for the field's response): 49 s on 16 vCPUs (Intel Xeon).", "pydefect, finite-size charge corrections, 12 runs: 2 to 4 s each on 4 vCPUs, summing to 31 s.", "Its runs, timed or not, include those on the perfect crystal, and any on an element, but not those behind its hull of competing phases."]}}